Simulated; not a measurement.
{"formula": "Ca3AsP2", "space_group": "P-62m", "property": "effective masses", "method": {"name": "r²SCAN+rVV10 without spin–orbit coupling or phonons, as the bare bands' conductivity masses, averaged over each edge's carriers at 300 K", "program": "The DFT code and BoltzTraP2 26.3.1"}, "notes": ["A carrier's mass is the harmonic mean over directions.", "The distance to the next band is the least at one k-point, among the states within 0.1 eV of the edge.", "Spin–orbit coupling splits a degenerate valence top, and can make the holes' density-of-states mass lighter."], "caution": "Some of these results are doubtful; see the notes after them.", "structure": {"cell": {"a": 7.698, "c": 5.757}, "sites": [["Ca", "3f", 0.3181, 0, 0], ["Ca", "3g", 0.641, 0, 0.5], ["As", "2e", 0, 0, 0.2858], ["P", "4h", "1/3", "2/3", 0.2012]], "relaxed_in": "r²SCAN+rVV10", "starting_structure": "a calculated one from the Open Quantum Materials Database"}, "values": {"electron_mass_mₑ": 0.32, "electron_masses_by_direction_mₑ": {"in the ab plane": 3.1, "along c": 0.11}, "electron_density_of_states_mass_mₑ": 0.93, "effective_density_of_conduction_states_at_300_K_per_cm3": 2.3e+19, "conduction_bottom_at": "A", "distance_to_the_next_conduction_band_eV": 0.03, "hole_mass_mₑ": 0.53, "hole_masses_by_direction_mₑ": {"in the ab plane": 0.66, "along c": 0.39}, "hole_density_of_states_mass_mₑ": 0.84, "effective_density_of_valence_states_at_300_K_per_cm3": 1.9e+19, "valence_top_at": "Γ", "distance_to_the_next_valence_band_eV": 0.0}, "ground_state": {"method": "r²SCAN+rVV10", "program": "dft", "energy_above_hull_meV_per_atom": 10, "magnetic_order": "none"}, "notes_on_the_results": {"notes": ["Two bands meet at the valence top, to within 5 meV.", "The gap of these bands, 0.50 eV, is well under HSE06's with spin–orbit coupling, 0.86, so a light band's mass is probably too light.", "The remaining notes are on the crystal's structure and ground state.", "At its size, the gap in r²SCAN+rVV10 is typically 20 to 40% too narrow, by our tests, and can be under half the real one."], "on_the_method": {"known_error": "These bands' gap is far from HSE06's, which our tests don't cover, and a light band's mass can then be off by a factor of two or more."}}, "run_times": {"this_property": ["r²SCAN+rVV10 single point with band energies (12 atoms, 96 k-points, bands at 24 k-points): 23 s on 4 vCPUs (AMD EPYC).", "r²SCAN+rVV10 single point with band energies, 5 runs (12 atoms, 96 k-points): from 17 s (bands at 144 k-points) to 30 s (bands at 320 k-points) on 16 vCPUs (AMD EPYC), summing to 1.9 min.", "BoltzTraP2, band interpolation and Boltzmann transport (12 atoms, 5 bands, 570 irreducible k-points): 13 s on 4 vCPUs (Intel Xeon).", "Together these used 33 vCPU-minutes."]}}